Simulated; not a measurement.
{"formula": "Mn5Pd6Ge", "space_group": "C2/m", "property": "relaxed structure and formation energy", "method": {"name": "r²SCAN", "program": "dft", "known_error": "On magnetic metals in our tests, it missed measured formation enthalpies by 0.08 eV per atom and volumes by 2% on average. Its competing phases and elements may have used any of our builds. Put on one zero, their energies agreed within 0.13 meV per atom in nine of ten, but about one magnetic run in fifty ended in another state."}, "notes": ["A learned potential took the relaxation's first steps, and DFT finished it. No distortion of lower symmetry was looked for, except any that an order of spins or orbitals brings, so the crystal may be unstable against one.", "The hull is built from a list of measured and predicted phases of these elements, in the same method. Most of those were relaxed by a learned potential and then loosely by DFT, which in a few left the potential's cell as it was.", "In our tests the cohesive energies of 22 transition metals missed by 0.4 eV per atom on average, and a compound carries its elements' errors in proportion.", "The states at the Fermi level are averaged over about 0.1 eV.", "A label such as Mn1 counts that element's sites, in the structure's order.", "Our list of phases has no other structure of this formula, so none was compared.", "r²SCAN can give a metal moments that are too large, or that the real one lacks, and can choose the wrong order.", "r²SCAN's large moments on Mn made several metals' volumes over 5% too large in our tests."], "values": {"formation_energy_eV_per_atom": -0.488, "energy_above_hull_meV_per_atom": 37, "cohesive_energy_eV_per_atom": 4.21, "band_gap_eV": 0.0, "states_at_fermi_level_per_eV_per_atom": 0.31, "unenhanced_sommerfeld_coefficient_mJ_per_K2_per_mol_of_atoms": 0.74, "density_g_per_cm3": 9.23, "volume_Å3_per_atom": 14.78, "magnetic_order": "ferrimagnetic", "kind_of_order_is_decided_in_this_method": true, "net_moment_μB_per_formula_unit": 4.21, "dimensions_of_bonding": 3, "is_polar": false, "nearest_neighbours_Å": {"Pd–Ge": 2.66, "Mn–Pd": 2.68}, "neighbours": {"Mn1": "8 Pd (4 at 2.68 and 4 at 2.72 Å), 2 Ge at 2.87 Å and 2 Mn at 2.91 Å [cuboctahedron]", "Mn2": "8 Pd (4 at 2.72, 2 at 2.73 and 2 at 2.74 Å) and 4 Mn (1 at 2.77, 2 at 2.87 and 1 at 2.91 Å) [cuboctahedron]", "Mn3": "8 Pd at 2.69 to 2.75 Å, 3 Mn (1 at 2.77 and 2 at 2.87 Å) and 1 Ge at 2.95 Å [cuboctahedron]", "Pd1": "2 Ge at 2.69 Å, 6 Mn (2 at 2.72, 2 at 2.73 and 2 at 2.75 Å) and 4 Pd (1 at 2.82, 2 at 2.87 and 1 at 2.92 Å) [cuboctahedron]", "Pd2": "1 Ge at 2.66 Å, 7 Mn at 2.68 to 2.74 Å and 4 Pd at 2.84 to 2.90 Å [cuboctahedron]", "Ge": "8 Pd (4 at 2.66 and 4 at 2.69 Å) and 4 Mn (2 at 2.87 and 2 at 2.95 Å) [cuboctahedron]"}, "lowest_mixture_of_other_formulas": [{"formula": "MnPd", "space_group": "P4/mmm", "share_of_atoms": 0.75, "formation_energy_eV_per_atom": -0.544, "structure_is_from": "the Materials Project"}, {"formula": "MnPd3Ge2", "space_group": "Pnma", "share_of_atoms": 0.25, "formation_energy_eV_per_atom": -0.468, "structure_is_from": "the Materials Project"}], "energy_above_that_mixture_meV_per_atom": 37}, "structure": {"cell": {"a": 13.548, "b": 5.738, "c": 4.596, "beta": 96.75}, "sites": [["Mn", "2a", 0, 0, 0], ["Mn", "4i", 0.1676, 0, 0.6595], ["Mn", "4i", 0.3278, 0, 0.336], ["Pd", "4h", 0, 0.2546, 0.5], ["Pd", "8j", 0.1638, 0.2526, 0.1577], ["Ge", "2b", 0, 0.5, 0]], "relaxed_in": "r²SCAN", "before_relaxation": {"source": "a calculated one from the Alexandria database", "space_group": "C2/m", "cell": {"a": 13.684, "b": 5.85, "c": 4.577, "beta": 98.88}, "sites": [["Mn", "2a", 0, 0, 0], ["Mn", "4i", 0.1674, 0, 0.666], ["Mn", "4i", 0.3296, 0, 0.3283], ["Pd", "4h", 0, 0.2514, 0.5], ["Pd", "8j", 0.1649, 0.2514, 0.1644], ["Ge", "2b", 0, 0.5, 0]]}}, "notes_on_the_results": {"notes": ["The formation energy is relative to antiferromagnetic δ-Mn (lower in r²SCAN than its usual form), fcc Pd (ferromagnetic in r²SCAN, unlike the real metal; the moments lower that metal by about 10 meV per Pd atom) and diamond Ge."]}, "run_times": {"relaxation_and_ground_state": ["The learned potential PET-OMat, first guess at the structure, which DFT may not use (12 atoms): 6 s on 4 vCPUs (AMD EPYC).", "r²SCAN single point (12 atoms, 60 k-points, spin-polarised): 28 s on 4 vCPUs (Intel Xeon).", "r²SCAN single point, 46 runs (spin-polarised): from 7 s (12 atoms, 270 k-points, light settings) to 1.9 min (24 atoms, 288 k-points) on 16 vCPUs, summing to 23 min.", "r²SCAN relaxation, 5 runs (spin-polarised): from 20 s (24 atoms, 112 k-points, 4 steps) to 1.8 min (24 atoms, 112 k-points, 10 steps) on 16 vCPUs, summing to 5.3 min.", "r²SCAN single point with band energies (12 atoms, 576 k-points, bands at 320 k-points, spin-polarised): 25 s on 16 vCPUs (AMD EPYC).", "Together these used 7.8 vCPU-hours."]}}